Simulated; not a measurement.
{"formula": "AgCuNi2F8", "space_group": "Cmmm", "property": "magnetic moments under pressure", "method": {"name": "r²SCAN+U (U = 2.4 eV on Ni), from cells of slightly less and more volume with the shape and atoms relaxed, at 0 K", "program": "dft", "known_error": "In our tests of r²SCAN on three strongly magnetic metals, the net moment's fall with pressure was within 12% of the measured one in two of them, but three times too small in YFe₂, and in 29 crystals whose d ln m/d ln V was 1 or more, another meta-GGA found no magnetic order in half, and typically differed by a factor of two in the rest."}, "notes": ["The remaining notes are on the crystal's structure and ground state.", "r²SCAN+U can choose the wrong magnetic order, or give one to a crystal that really has none."], "caution": "Some of these results are doubtful; see the notes after them.", "values": {"log_moment_slope_with_log_volume": 0.1, "hydrostatic_bulk_modulus_GPa": 110}, "structure": {"cell": {"a": 6.643, "b": 6.77, "c": 6.415}, "sites": [["Ag", "2a", 0, 0, 0], ["Cu", "2d", 0, 0, 0.5], ["Ni", "4l", 0, 0.5, 0.2601], ["F", "4i", 0, 0.3207, 0], ["F", "4j", 0, 0.308, 0.5], ["F", "8o", 0.2024, 0, 0.286]], "relaxed_in": "r²SCAN+U (U = 2.4 eV on Ni)", "starting_structure": "a calculated one from the Alexandria database"}, "ground_state": {"method": "r²SCAN+U", "program": "dft", "energy_above_hull_meV_per_atom": 45, "magnetic_order": "ferrimagnetic"}, "notes_on_the_results": {"notes": ["With 2% less and more volume (steps of 0.02 in ln V), and the shape and atoms relaxed, in the same magnetic order, the pressure changes by +2.31 and −2.07 GPa, which is a bulk modulus of 110 GPa. Each 1% of volume changes a by 0.36%, b by 0.44% and c by 0.20%.", "The integral of the spin density's size, which is 0.47 μB per atom, changes by −0.20% when squeezed and by +0.19% when stretched, so d ln m/d ln V is 0.10. The net moment doesn't change.", "Its elastic constants didn't settle whether the structure is mechanically stable, and these results are for it with its symmetry kept.", "The remaining notes are on the crystal's structure and ground state.", "The ground state's Fermi level lies about 0.3 eV below a gap of about 0.4 eV, with 1 hole between them for every 12 atoms.", "The crystal comes out as a metal with its U, which suits insulators: a U favours moments, and an order of charges or orbitals that would open a gap can be missed."]}, "run_times": {"this_property": ["r²SCAN+U relaxation in a fixed cell, 6 runs (12 atoms, 640 k-points, spin-polarised): from 27 s (3 steps) to 50 s (4 steps) on 16 vCPUs (AMD EPYC), summing to 3.7 min."]}}